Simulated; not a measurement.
{"formula": "LiCrW2O8", "space_group": "C2/c", "property": "Bader charges", "method": {"name": "r²SCAN+U (U = 1 eV on Cr and 3 eV on W), with Bader's analysis of the density", "program": "our DFT code", "known_error": "In our tests on over 100 crystals, our DFT code's and VASP's mean charges of an element differed by 0.01 e in the median, and by about 0.3 e at most, in perchlorates, where our DFT code's match a calculation with all the electrons."}, "notes": ["Sites are numbered by element in the order of the structure's list, and are given only where an element's atoms differ by 0.05 e or more.", "A Bader charge is not an oxidation state: in a salt it's usually smaller, and in an alloy it also counts how the atoms share the space.", "Our own script averages the atoms' charges, and gives any maximum of the density on a bond between two like atoms of a non-metal or metalloid to those atoms.", "The values leave out spin–orbit coupling.", "The remaining notes are on the crystal's structure and ground state.", "In our tests on oxides, the gap in r²SCAN with a U missed measured ones by 0.5 eV on average, and was about as often too wide as too narrow.", "r²SCAN+U can choose the wrong magnetic order, or give one to a crystal that really has none."], "structure": {"cell": {"a": 9.236, "b": 11.37, "c": 4.888, "beta": 90.41}, "sites": [["Li", "4e", 0, 0.1541, 0.25], ["Cr", "4e", 0, 0.6749, 0.25], ["W", "8f", 0.2494, 0.4086, 0.2597], ["O", "8f", 0.1183, 0.3187, 0.085], ["O", "8f", 0.1228, 0.1955, 0.6048], ["O", "8f", 0.135, 0.4399, 0.5815], ["O", "8f", 0.1465, 0.0476, 0.051]], "relaxed_in": "r²SCAN+U (U = 1 eV on Cr and 3 eV on W)", "starting_structure": "a calculated one from the Materials Project"}, "values": {"mean_charges_e": {"Li": 0.92, "Cr": 1.97, "W": 3.19, "O": -1.16}, "charges_of_unlike_sites_e": {"O1": -1.11, "O2": -1.13, "O3": -1.21, "O4": -1.18}, "mean_basin_volumes_Å3": {"Li": 3.2, "Cr": 7.6, "W": 8.8, "O": 12.5}}, "ground_state": {"method": "r²SCAN+U", "program": "our DFT code", "energy_above_hull_meV_per_atom": 0, "magnetic_order": "antiferromagnetic"}, "run_times": {"this_property": ["Our DFT code, r²SCAN+U single point with Bader charges (24 atoms, 168 k-points, spin-polarised): 54 s on 16 vCPUs (AMD EPYC)."]}}